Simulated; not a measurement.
{"formula": "Zr5SiSb3", "space_group": "P6_3/mcm", "property": "phonon-limited electrical resistivity", "method": {"name": "Harmonic phonons and their coupling to the electrons by linear response in PBEsol, with spin–orbit coupling, and then the Boltzmann equation, whose result our own script scales to the converged plasma energy", "program": "dft", "known_error": "In our tests on 16 heavy metals it gave 0.6 to 1.3 times the measured resistivities, and typically 0.85 times."}, "notes": ["The mesh of phonons stands for a supercell 12 Å wide. The electrons' smearing of 0.4 eV, with which the phonons were calculated, can hide a weak charge-density wave. For the sums over the Fermi surface, the phonons and their coupling were interpolated onto a much denser mesh.", "The resistivity that is given without an axis is the inverse of the conductivity's mean over directions, the mean free path is a mean too, and the plasma energy a root mean square.", "In our tests on 19 superconductors, which were without spin–orbit coupling, λ in PBEsol missed the value inferred from experiment by a factor of 1.4 on average.", "It's in PBEsol since we don't run r²SCAN's linear response with spin–orbit coupling."], "caution": "Some of these results are doubtful; see the notes after them.", "structure": {"cell": {"a": 8.642, "c": 5.837}, "sites": [["Zr", "4d", "1/3", "2/3", 0], ["Zr", "6g", 0.26, 0, 0.25], ["Si", "2b", 0, 0, 0], ["Sb", "6g", 0.6047, 0, 0.25]], "relaxed_in": "r²SCAN", "starting_structure": "a calculated one from the Materials Project"}, "values": {"resistivity_300K_microohm_cm": 57, "resistivity_by_axis_300K_microohm_cm": {"a": 73, "c": 40}, "resistivity_rise_300K_percent_per_K": 0.37, "resistivity_77K_microohm_cm": 8.4, "resistivity_of_8nm_wire_along_best_of_three_axes_300K_microohm_cm": 65, "current_weighted_mean_free_path_300K_nm": 5.8, "drude_lifetime_300K_fs": 15, "electronic_thermal_conductivity_by_wiedemann_franz_300K_W_per_m_K": 13, "plasma_energy_eV": 2.4, "plasma_energy_by_axis_eV": {"a": 2.1, "c": 2.8}, "root_mean_square_fermi_speed_1e6_m_per_s": 0.32, "states_of_both_spins_at_fermi_level_per_eV_per_atom": 0.42, "electron_phonon_coupling_lambda": 0.28, "transport_electron_phonon_coupling": 0.28, "phonon_energy_below_which_half_of_the_transport_coupling_lies_meV": 18, "phonon_energy_below_which_half_of_the_resistivity_at_77K_lies_meV": 16}, "ground_state": {"method": "r²SCAN", "program": "dft", "energy_above_hull_meV_per_atom": 0, "magnetic_order": "none"}, "notes_on_the_results": {"notes": ["The values aren't for the structure given, but for the one to which it relaxes again in PBEsol without spin–orbit coupling, where its volume is 3.0% smaller.", "In μΩ cm, the resistivity is 1207 times the transport coupling, λ_tr, over the square of the plasma energy in eV, times 0.95 for how fully 300 K excites the phonons, and times 1.00 for the rest: the current favours the states that scatter least, and the bands change within kT of the Fermi level. The rise with temperature and the value at 77 K are by Ziman's formula, which at 77 K lay 10 to 80% above the full Boltzmann equation in our tests.", "The wire is a square one along c, the best of three directions at right angles, whose walls scatter every electron diffusely. Wires in other directions may differ: in our two tests on cubic metals, they gave up to 7% more in NiAl, and about twice as much in ReO₃.", "The mean free path isn't scaled to the converged plasma energy, and its convergence with the mesh for the Fermi surface wasn't checked. With an eighth of the points on the mesh for the Fermi surface, the resistivity comes out within 1%, and the wire's differs by 1%. The full mesh's density of states is within 3% of the converged one. The phonons' own mesh wasn't refined."]}, "run_times": {"this_property": ["PBEsol single point, 2 runs (18 atoms): 10 s (36 k-points) and 21 s (324 k-points) on 4 vCPUs (AMD EPYC).", "PBEsol relaxation (18 atoms, 175 k-points, 5 steps): 10 s on 16 vCPUs (AMD EPYC).", "PBEsol+SOC DFPT electron–phonon coupling with its ground state, Boltzmann resistivity and Eliashberg equations (18 atoms, 6×6×6 k-mesh, 2×2×2 q-mesh, 14×14×14 fine k- and q-mesh): 1.9 h on 60 vCPUs (Intel Xeon).", "Together these used 117 vCPU-hours."]}}